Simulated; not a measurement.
{"formula": "RbLiF2", "space_group": "C2/c", "property": "lattice thermal conductivity", "of": {"temperature_K": 600}, "method": {"name": "the phonons' Boltzmann equation with three-phonon, four-phonon and isotope scattering, and wave-like tunnelling between branches, on forces from r²SCAN", "program": "The DFT code, phono3py 4.13 and FourPhonon 1.3, with our own scripts for the force constants", "known_error": "In our tests near 300 K, some in PBEsol, crystals that were too anharmonic for this method or had imaginary modes came out at 0.3 to 4 times the measured value."}, "notes": ["An element's sites are numbered in the order in which the structure lists them.", "Wavevectors q are in the reciprocal axes of the conventional cell.", "The remaining notes are on the crystal's structure and ground state.", "The gap of a halide in r²SCAN is typically 25 to 35% too narrow, by our tests."], "caution": "Some of these results are doubtful; see the notes after them.", "values": {"conductivity_W_per_m_K": null}, "structure": {"cell": {"a": 5.784, "b": 11.101, "c": 7.797, "beta": 96.1}, "sites": [["Rb", "8f", 0.2322, 0.0909, 0.4319], ["Li", "8f", 0.2429, 0.1982, 0.8608], ["F", "4e", 0, 0.3139, 0.25], ["F", "4e", 0, 0.8862, 0.25], ["F", "8f", 0.2096, 0.3607, 0.9159]], "relaxed_in": "r²SCAN", "starting_structure": "a calculated one from the Materials Project"}, "ground_state": {"method": "r²SCAN", "program": "dft", "energy_above_hull_meV_per_atom": 4, "magnetic_order": "none"}, "notes_on_the_results": {"notes": ["The conductivity isn't settled, since in displacements as large as thermal motion's at 600 K the cubic forces are 36.4% of the harmonic ones, and we trust force constants of the lattice at rest only up to 30%. The fitted force constants give no imaginary phonon.", "Its phonons' widths are on average 23.3% of their frequencies, counting none as over 100%, where we trust this perturbation theory only up to 8%. Without four-phonon scattering, whose calculated rates are unsure once they are so high, the mean width would be 11.7%. The solution itself came to 0.65 W/(m K), as a mean over directions. That and the figures below may be far off, and count as no values. In our tests, crystals that were too anharmonic mostly came out at 0.4 to 0.9 times their measured conductivities, but CuI at 4 times. The force constants were fitted to the forces in 86 randomly displaced supercells, with Born charges found by perturbation theory with r²SCAN.", "By direction, the solution came to 0.72 W/(m K) along a, 0.51 along b and 0.73 along c, and its principal values are 0.51, 0.64 and 0.79. The lowest lies along b.", "The heat capacity is 2.55 MJ/(m³ K). In displacements as large as classical thermal motion's, the cubic forces are 36% of the harmonic ones. The strongest bonds set that figure, which says little of a loosely held atom. Over all the modes, most of which carry little heat, the phonons' widths are on average 23.3% of their frequencies, and would be 11.7% without four-phonon scattering. Four-phonon collisions make 30% of the scattering of those that carry the heat.", "Half of the heat is carried by phonons below 49 cm⁻¹, and nine tenths below 323, in a spectrum that reaches 633 and whose widest gap runs from 366 to 429. Half is carried by free paths of over 1.00 nm, in modes that hold 1.7% of the heat capacity. Half is carried by phonons that are faster than 1.8 km/s, and half by those that live longer than 0.59 ps. These medians follow whichever modes still carry the heat, so more scattering can raise them.", "By frequency, in steps of 100 cm⁻¹ from zero, the shares of the heat are 62, 9, 15, 6, 0 and 5%, with 1% above 600. By branch, counted from the lowest at each wavevector, the first 6 carry 21, 16, 18, 1, 1 and 1%, and the other 42 together 41%.", "These are the 8 modes with the largest shares of the heat on this mesh of 350 wavevectors, each with its number of equivalent wavevectors, its frequency, speed and lifetime, and their joint share: branch 3 at q = (0, 1/5, 0), ×2, 24 cm⁻¹, 4.0 km/s, 5.2 ps, 4.3%; branch 3 at q = (0, 1/5, 1/5), ×4, 41 cm⁻¹, 3.6 km/s, 1.2 ps, 2.2%; branch 3 at q = (1/7, 0, 0), ×2, 35 cm⁻¹, 3.9 km/s, 1.6 ps, 2.0%; branch 1 at q = (1/7, 1/5, 0), ×4, 21 cm⁻¹, 2.0 km/s, 3.6 ps, 2.0%; branch 3 at q = (1/7, 1/5, 0), ×4, 38 cm⁻¹, 3.4 km/s, 1.3 ps, 1.9%; branch 1 at q = (0, 1/5, 0), ×2, 10 cm⁻¹, 1.7 km/s, 12 ps, 1.8%; branch 1 at q = (0, 1/5, 1/5), ×4, 21 cm⁻¹, 2.0 km/s, 3.0 ps, 1.6%; branch 3 at q = (0, 0, 1/5), ×2, 37 cm⁻¹, 4.0 km/s, 1.1 ps, 1.6%. The modes nearest Γ also stand for the longer waves that the mesh misses, so their shares, and those of the lowest frequencies, depend on the mesh. The four-phonon rates are sampled at random, so the lifetime and share of a mode that is scattered mostly that way can be far off.", "It would be 19% higher without four-phonon scattering, the same with one isotope of each element, and the same by relaxation times. Tunnelling between modes gives 65% of it, or 0.42 W/(m K), which is left out of the shares of the heat above. Our own correction for the longest sound waves, which phono3py's mesh samples poorly, gives 4% of the conductivity. In grains of 100 nm, whose walls scatter every phonon, it is 0.64 W/(m K), or 98% as much. That includes 0.42 W/(m K) of tunnelling, which was calculated again with the walls' scattering added to the modes' widths. Of the heat in those grains, tunnelling aside, half is carried below 51 cm⁻¹ and nine tenths below 330, and the lowest three branches carry 54%. With tunnelling, the conductivity within such a grain is 0.71 W/(m K) along a, 0.49 along b and 0.72 along c. Tunnelling isn't calculated again for the mean values without four-phonon scattering and with one isotope of each element, but is held at 0.42 W/(m K).", "By the fitted force constants, the lowest optical mode at Γ is 60 cm⁻¹, moving the atoms mostly along b, with 93% of its kinetic energy on Rb; and the lowest mode of the waves that double the cell, at q = (0, 0, 1/2), is 40 cm⁻¹, moving the atoms mostly along b, with 71% of its kinetic energy on Rb and 24% on F (12% on F3). A mode can be low because its atoms are heavy, so these shares needn't show which atom is held most loosely.", "At 600 K its phonons are strongly damped. Heat then also shifts their frequencies, which is left out, and can change the value by a third or more.", "A separate calculation of its harmonic spectrum, by frozen waves, found no imaginary mode at its own wavevectors."]}, "run_times": {"this_property": ["Drawing of randomly displaced supercells: 3 s on 4 vCPUs (AMD EPYC).", "r²SCAN single point, 62 runs: from 6 s (80 atoms, 4 k-points) to 13 s (80 atoms, 6 k-points) on 16 vCPUs (AMD EPYC), summing to 8.8 min.", "r²SCAN single point, 28 runs: from 14 s (48 atoms, 4 k-points) to 20 s (64 atoms, 4 k-points) on 4 vCPUs (AMD EPYC), summing to 8.2 min.", "r²SCAN DFPT permittivity and Born charges with their ground state (16 atoms, 45 k-points, further k-points of its own for the field's response): 10 s on 16 vCPUs (AMD EPYC).", "phono3py and FourPhonon, phonon Boltzmann transport with three-phonon scattering and randomly sampled four-phonon processes, after a fit of force constants to given forces (16 atoms, 350 three-phonon q-points): 3.9 min on 16 vCPUs (AMD EPYC).", "Together these used 4.0 vCPU-hours."]}}